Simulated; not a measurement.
{"formula": "MgTiO3", "space_group": "R3c", "property": "point defect", "of": {"defect": "interstitial Ti"}, "method": {"name": "r²SCAN supercell at one k-point, searched from several starting structures in PBEsol, relaxed in VASP, given its energies by single points in our DFT code, corrected for its size, and set against HSE06's band edges", "program": "VASP 6.6.1 for the supercells' structures, with our DFT code for their energies, our DFT code for the band edges and the permittivity, and pydefect 0.10.1 for the correction", "known_error": "This sort of defect wasn't checked systematically, but donors' levels deeper than 0.1 eV were 0.4 eV from measured ones on average, and anion vacancies' 0.6 eV; formation energies were 0.5 eV off for Schottky and Frenkel pairs, nearly all in halides, and a like calculation of neutral oxygen vacancies was 0.8 eV off. All those tests but the oxygen vacancies' had VASP's energies for the supercells, and not our DFT code's. The cells weren't relaxed again in our DFT code, which would usually change the energies only slightly."}, "notes": ["Charges from +4 to +2 were calculated, in a supercell of 80 atoms whose images lie 10.1 Å apart. There, at one mean-value k-point, away from Γ, VASP relaxed 16 defect structures with PBEsol, and then, with r²SCAN, the best at each charge that the defect held. A relaxation stops, often at its first step in the second functional, once it is predicted to gain under 4 meV more in the first or 8 meV in the second, and that gain is counted. One that runs out of steps may have up to 50 meV left. The size correction (after Kumagai and Oba) uses a static permittivity of 17 to 24 by axis.", "The remaining notes are on the crystal's structure and ground state.", "In a wide-gap oxide of Ti, V, Nb, Ta, Mo or W, the gap in r²SCAN is typically 0 to 15% below the measured edge of absorption, by our tests."], "caution": "Some of these results are doubtful; see the notes after them.", "structure": {"cell": {"a": 5.069, "c": 13.74}, "sites": [["Mg", "6a", 0, 0, 0], ["Ti", "6a", 0, 0, 0.2141], ["O", "18b", 0.0426, 0.3465, 0.2735]], "relaxed_in": "r²SCAN", "starting_structure": "a calculated one from the Materials Cloud three-dimensional crystals database, as copied in the data set Massive Atomic Diversity"}, "values": {"host_band_gap_eV": 5.11, "stable_charges": [4, 3, 2, 1], "further_charges_may_be_stable": true, "transition_levels": [{"charges": "+4/+3", "above_valence_band_eV": 3.45, "below_conduction_band_eV": 1.66}, {"charges": "+3/+2", "above_valence_band_eV": 3.63, "below_conduction_band_eV": 1.48}, {"charges": "+2/+1", "above_valence_band_eV": null, "below_conduction_band_eV": null}], "formation_energy_with_fermi_level_at_valence_band_top_eV": {"+4": -13.09, "+3": -9.64, "+2": -6.01, "+1": null}, "formation_energy_with_fermi_level_in_mid_gap_eV": -2.87, "growth_for_these_energies": {"favours_the_defect": "most", "chemical_potentials_from_elements_at_0_K_eV": {"Ti": -1.8}, "in_equilibrium_with": ["solid Mg₂TiO₄ from the Materials Project", "solid Mg₁₁Ti₂₅O₆₀ from the Materials Project"]}, "opposite_growth": {"chemical_potentials_from_elements_at_0_K_eV": {"Ti": -7.89}, "in_equilibrium_with": ["O₂ gas at 1000 K and 1 bar", "solid Mg₂TiO₄ from the Materials Project"], "adds_to_formation_energy_eV": 6.09}, "unpaired_electrons": {"+4": 0, "+3": 1, "+2": 0}}, "ground_state": {"method": "r²SCAN", "program": "our DFT code", "energy_above_hull_meV_per_atom": 21, "magnetic_order": "none"}, "notes_on_the_results": {"notes": ["Aligned by the mean electrostatic potential, HSE06's valence-band top lies 0.71 eV below r²SCAN's, and its conduction-band bottom 0.54 eV above r²SCAN's, whose gap is 3.86 eV with the supercell's settings. Unless it is said below, a deep level stays put while those edges move, so its depth changes by that edge's shift.", "The formation energies and levels are from single points in our DFT code with r²SCAN, at the same k-point, on the structures that VASP relaxed: the perfect cell's and the defect's at charges of +4, +3 and +2. The elements' energies are our DFT code's too, as the chemical potentials are. The structures, the spins, the orbitals that decide which states count, the band masses and the relaxation that follows a capture are VASP's. So are r²SCAN's own gap and band edges above.", "The level (+2/+1) isn't settled: at a charge of +1, its electron might trap itself in so polar a crystal, and no distortion that would trap it was calculated. It isn't known whether the defect can turn negative.", "At a charge of +4, it has 6 O at 1.88 to 2.17 Å, and one Mg atom has moved 2.9 Å away from it. At a charge of +3, with one unpaired electron and 88% of the atoms' spin on two Ti, it has 6 O at 1.95 to 2.03 Å. At a charge of +2, it has 6 O at 1.97 to 2.08 Å and 1 Ti at 2.28 Å.", "These energies put the crystal 1 meV per atom above its competing phases of other formulas, which is within the functional's error, so it is taken as level with them, which narrows the chemical potentials' range or fixes them. From its element at 0 K, whatever else that would form, it costs 1.80 eV less.", "At a charge of +3 the defect can capture a hole from the valence-band top, which frees 3.45 eV. Its luminescence isn't settled, since the runs of the two charges have the added atom or a neighbour in quite different places, which may be other forms, or only other sites of the same kind, so these numbers are only for information. The atoms then move, and give 1.59 eV to phonons, so the emission peaks at 1.86 eV. Of that relaxation, 0.44 eV is the correction for the cell's size, mostly for the ions' polarisation beyond it. The motion and its forces are only those within the cell. By the forces that set off that motion, the phonons' mean energy is 58 meV, and so the Huang–Rhys factor is 27. That makes the band 0.72 eV wide at half its height in the cold, and 0.80 eV at 300 K. The two states' parabolas cross 0.55 eV up, which is the classical barrier to capture without light. Any error in HSE06's gap passes into these energies. The atoms' path between the two charges isn't known, so the phonons' energy, the Huang–Rhys factor and the barrier can't be trusted. The hole is taken from its band's edge, though by this method it first traps itself in this crystal, by 0.64 eV, which would lower the zero-phonon line by as much. In our tests in GaN, this method's emission peaks were 0.15 to 0.9 eV too low.", "Where Ti has a partly filled d or f shell, its levels are less sure, since r²SCAN misplaces such a shell. At charges of +4 and +2, four of the structures began with this Ti exchanged with a nearby Mg. Low-lying results were relaxed at neighbouring charges too. The promising ones were relaxed with r²SCAN too, and were to count only where they lay over 0.05 eV below the best other structure. In VASP's runs with r²SCAN, those led to a lower structure than the rest of the search did, by 0.48 eV at +4. At +4 this Ti has taken the place of one Mg, and lies 0.06 Å from that site. So the defect is there really Ti on Mg's site, with an interstitial Mg 2.99 Å away. At +4 that Mg has 6 O at 1.99 to 2.04 Å and 1 Mg at 2.34 Å. No barrier between the forms was calculated, so a higher one may persist, with other levels. Not every stable charge has that form, and a level between two forms holds only in equilibrium, since the atoms have to change places. Once this Ti has the site of one Mg, and that atom lies about 3.2 Å away or more, the two are taken as separate defects, and aren't counted here. Those may together cost less.", "Where this defect's charge is +4, an atom has left its site, or a carrier lies some way off, so the defect has no clear centre. The size correction's point charge is then put at whichever of several places, among the defect's parts, makes the correction largest. One point charge describes so extended a defect only roughly, so that energy and its levels are less sure.", "These further numbers aren't settled. With a calculated band mass of 1.9 free-electron masses, a hydrogen-like model would bind the electron at a charge of +1 by roughly 0.22 eV, though it doesn't hold for so tight an orbit.", "Whether a charge more negative than +1 is stable isn't known, since that turns on an energy that this method can't give.", "These numbers aren't settled, and are only for information. With the Fermi level at the valence-band top, the formation energy came out at −1.12 eV or less at a charge of +1 and 3.93 eV or less at 0. A bound isn't a run's energy, but that of the next charge with a weakly bound carrier added.", "O₂ is taken as no richer than at 1000 K and 1 bar, and all else is at 0 K. With the Fermi level less than 3.27 eV above the valence-band top its energy is below zero, so it would form until it had pushed the Fermi level back.", "The size correction reaches 1.8 eV, so the energy at a charge of +4 is less sure. The charge +3 is stable by only 0.09 eV, which is within this method's error, so it may not be stable at all. Each charge's spin was chosen in PBEsol, at a k-point that splits degenerate levels, so a higher one may be the true one. Only its likeliest places were calculated, so a lower one may have been missed. Only the nearest neighbours are listed, so longer bonds may be left out. In such a compound of Ti, HSE06's gap may be too wide as well as too narrow, and the levels' depths err with it. The edges' error also passes into the formation energies of charged states, and of those with a shallow or localised carrier.", "The remaining notes are on the crystal's structure and ground state.", "The crystal lies 21 meV per atom above another structure of this formula, a measured one (COD 9003758) in space group R-3."]}, "run_times": {"this_property": ["Our DFT code, r²SCAN single point, 5 runs: from 6 s (10 atoms, 108 k-points) to 41 s (81 atoms, 1 k-point, spin-polarised, charged cell) on 4 vCPUs, summing to 1.9 min.", "Our DFT code, HSE06 single point with band energies (10 atoms, 4×4×4 k-mesh, bands at 4 k-points): 18 s on 16 vCPUs (AMD EPYC).", "Our DFT code, r²SCAN single point with band energies (10 atoms, 6×6×6 k-mesh, bands at 4 k-points): 10 s on 4 vCPUs (AMD EPYC).", "Our DFT code, r²SCAN DFPT Γ-point phonons, permittivity and Born charges with their ground state (10 atoms, 108 k-points, further k-points of its own for the field's response): 14 s on 16 vCPUs (AMD EPYC).", "pydefect, finite-size charge corrections, 22 runs: 1 to 4 s each on 4 vCPUs, summing to 60 s.", "Its runs, timed or not, include those on the perfect crystal, and any on an element, but not those behind its hull of competing phases."]}}